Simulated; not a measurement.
{"formula": "Fe2Ni8Rh", "space_group": "C2/m", "property": "Bader charges", "method": {"name": "r²SCAN, with Bader's analysis of the density", "program": "our DFT code", "known_error": "In our tests on over 100 crystals, our DFT code's and VASP's mean charges of an element differed by 0.01 e in the median, and by about 0.3 e at most, in perchlorates, where our DFT code's match a calculation with all the electrons."}, "notes": ["Sites are numbered by element in the order of the structure's list, and are given only where an element's atoms differ by 0.05 e or more.", "A Bader charge is not an oxidation state: in a salt it's usually smaller, and in an alloy it also counts how the atoms share the space.", "Our own script averages the atoms' charges, and gives any maximum of the density on a bond between two like atoms of a non-metal or metalloid to those atoms.", "Electrons between the atoms, as in an electride, count as an atom's unless the density has a maximum there.", "The remaining notes are on the crystal's structure and ground state.", "r²SCAN puts the magnetic metals Cr, Fe and Co too low in energy beside many of their compounds, so one that has been made can seem unstable, most of all where that element is among its competing phases.", "r²SCAN can give a metal moments that are too large, or that the real one lacks, and can choose the wrong order."], "caution": "The crystal's structure or ground state is in some doubt; see the notes after the results.", "values": {"mean_charges_e": {"Fe": 0.55, "Ni": -0.07, "Rh": -0.51}, "charges_of_unlike_sites_e": {"Ni1": -0.05, "Ni2": -0.11, "Ni3": -0.12, "Ni4": -0.02}, "mean_basin_volumes_Å3": {"Fe": 10.1, "Ni": 10.9, "Rh": 14.8}}, "structure": {"cell": {"a": 12.772, "b": 3.538, "c": 5.619, "beta": 105.41}, "sites": [["Fe", "4i", 0.3602, 0, 0.8133], ["Ni", "4i", 0.0912, 0, 0.4598], ["Ni", "4i", 0.1837, 0, 0.9048], ["Ni", "4i", 0.2723, 0, 0.3651], ["Ni", "4i", 0.4528, 0, 0.2782], ["Rh", "2a", 0, 0, 0]], "relaxed_in": "r²SCAN", "starting_structure": "a calculated one from the Alexandria database"}, "ground_state": {"method": "r²SCAN", "program": "our DFT code", "energy_above_hull_meV_per_atom": 29, "magnetic_order": "ferromagnetic"}, "notes_on_the_results": {"notes": ["The remaining notes are on the crystal's structure and ground state.", "The ground state leaves out spin–orbit coupling, which is strong on Rh, and can change or remove the moments, and with them the order and any gap."]}, "run_times": {"this_property": ["Our DFT code, r²SCAN single point with Bader charges (11 atoms, 800 k-points, spin-polarised): 1.7 min on 16 vCPUs (AMD EPYC)."]}}